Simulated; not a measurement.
{"formula": "Cu2ZnGeSe4", "space_group": "I-4", "property": "the gap in a hybrid made for molecules, with unscreened exchange at long range", "method": {"name": "a long-range corrected hybrid, starting from the crystal as relaxed in r²SCAN", "program": "dft", "settings": {"hybrid": "LC-wPBE"}, "run_in": "LC-ωPBE", "as_run": ["The DFT code calculated the crystal as relaxed in r²SCAN, with no atom moved, in LC-ωPBE, which has no exact exchange at short range and 100% at long range, on PBE."], "in_general": "CAM-B3LYP (Yanai et al., 2004) and LC-ωPBE (Vydrov and Scuseria, 2006) lack a crystal's screening. Spin–orbit coupling and zero-point motion are left out. Allowing for those, in our tests CAM-B3LYP's gaps were 1 to 3 eV too wide in semiconductors and main-group oxides, and LC-ωPBE's 4 to 5, reaching 5 and 7 with partly filled d shells. CAM-B3LYP was within about 1 eV in alkali halides and alkaline-earth fluorides. The DFT code gives the levels and the moments. Our own scripts find the band edges, taking levels between the k-mesh's points from a like hybrid of shorter range."}, "notes": ["The DFT code calculated the crystal as relaxed in r²SCAN, with no atom moved, in LC-ωPBE, which has no exact exchange at short range and 100% at long range, on PBE."], "values": {"band_gap_by_LC-ωPBE_in_eV": 5.49}, "structure": {"cell": {"a": 5.599, "c": 11.109}, "sites": [["Cu", "2a", 0, 0, 0], ["Cu", "2c", 0, 0.5, 0.25], ["Zn", "2b", 0, 0, 0.5], ["Ge", "2d", 0, 0.5, 0.75], ["Se", "8g", 0.2462, 0.2452, 0.1256]], "relaxed_in": "r²SCAN", "starting_structure": "a calculated one from the Open Quantum Materials Database"}, "notes_on_the_results": {"notes": ["Band gap (LC-ωPBE): 5.49 eV, direct, at Γ. r²SCAN's own gap is 0.31 eV, and direct."]}, "run_times": {"this_calculation": ["LC-ωPBE single point (8 atoms, 5×5×5 k-mesh): 61 s on 16 vCPUs (AMD EPYC).", "The DFT code, double-range-separated hybrid single point with band energies (8 atoms, 5×5×5 k-mesh, bands at 1 k-point): 1.8 min on 16 vCPUs (AMD EPYC).", "Together these used 46 vCPU-minutes."]}}